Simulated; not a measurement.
{"film": "amorphous In–Ga–Zn oxide (In:Ga:Zn = 1:3:2)", "defect": "an oxygen vacancy", "method": "Plane-wave PAW DFT in VASP 6.6.1, with the potentials In_d, Ga_d_GW, Zn, O and H, at 450 eV, in a periodic amorphous cell of about 72 metal atoms, made self-consistent at the one k-point (¼, ¼, ¼). Each run begins with a rough one in PBEsol, which in a charged cell gives a BRMIX warning, as it starts from neutral atoms. Every run is a single point at a structure that r²SCAN relaxed in our DFT code, in a cell that a learned potential had quenched. A defect's structure is a minimum from a search about one site. It needn't be the lowest there, nor its charge the stable one. The cell has one defect for about 100 O, and a uniform background cancels any charge. Its O are matched to the perfect film's by the least movement, which also names any vacant site, and a distance from the defect is from the nearest of that site and its H. r²SCAN and LAK are meta-GGAs, and HSE06 is a screened hybrid. A shift is a core electron's binding energy, as XPS sees it, less its element's mean in the perfect cell. An initial-state shift has no hole, and is that of the depth of r²SCAN's 1s level, for the metals too. A shift with the hole comes from the cost in total energy of taking an electron from one atom's O 1s, In 3d, Ga 2p or Zn 2p shell and out of the cell, while the valence electrons relax, without spin, and the atoms and the other core electrons are held. That cost less the 1s level's depth is set against its mean over eight O, or two atoms of that metal, drawn at random from the perfect cell, and the difference is added to the initial-state shift. A defect's cell is aligned with the perfect one on the levels of the half of the atoms that lie furthest from the defect. The atoms described are any hydroxyl's O, the nearest metal to any H on metal and, where electrons are trapped, the nearby metal or pair of metals whose spheres gain most s electrons in r²SCAN. Beside an H, those must also match the metals that hold the electrons in our DFT code. If that leaves no O or no metal, the most changed one is added, which is that within 4 Å whose 1s level the defect moves most, up or down. In, Ga and Zn count as bonded to O within 2.65, 2.35 and 2.5 Å, and to H within 2.45, 2.2 and 2.25, and H to O within 1.3.", "film's_making": "The film is modelled by 8 cubic, periodic and stoichiometric cells of 168 atoms, with no surface and no hydrogen of their own. A learned potential cooled each from a melt, at 10 K/ps from 1,900 to 700 K, at no pressure. r²SCAN relaxed the cells to zero pressure, though a cube keeps a shear stress of about 1 GPa, and aged them: it put a vacancy (neutral, and +2) or a proton at each O, or a hydride beside each metal atom, relaxed, undid that and relaxed again, and kept any form that was over 0.04 eV lower with no O–O or metal–metal bond. A wider search can still find lower ones. A sputtered or ALD film isn't made so, and its structure may differ.", "known_errors": "An initial-state shift can have the wrong sign beside a defect: in our first 450 or so defects, r²SCAN's hole added 0.4 to 1.0 eV at a hydroxyl, and took 0.3 to 1.0 eV from a metal with trapped electrons, 0.2 ± 0.1 from a hydride's metal and 0.1 ± 0.2 from an O beside a vacancy. Beside a charged defect that was alone, with no free carriers, the shifts would be roughly 0.2 eV higher for each positive charge and lower for each negative one, which can be 100% of them, and that isn't added. The few drawn atoms leave the zero of the shifts with a hole unsure by about 0.04 eV, or 8% of a shift of 0.5 eV. In five defects' cells, a cutoff of 600 eV or four k-points moved r²SCAN's shifts by at most 0.01 eV, or 2% of their mean size. Between gases, such shifts were within about 5% of those of PySCF with all electrons, though each metal had only two or three gases. No larger cell was tried, and no second code has repeated a film.", "lab_check": "Against hydroxyls' measured O 1s shifts in eight crystalline hydroxides and oxyhydroxides, r²SCAN's were 14% (0.16 eV) off on average, mostly too small, which passes our bar of 25%. LAK's and HSE06's were 12% off. In amorphous InGaZnO₄, ZnGa₂O₄ and ZnAl₂O₄, seven separations of O 1s from a metal's line, less the same in that metal's own oxide, were 92% (0.23 eV) off in r²SCAN, which misses that bar, though the sources themselves scatter by 0.1 to 0.3 eV. The shifts of metal–metal bonds in GaSe and InSe had the right sign and were 33% too small, but are too few for a test. No shift at a vacancy or a hydride was checked.", "series": "XPS shifts: oxygen vacancies in amorphous In–Ga–Zn oxide (In:Ga:Zn = 1:3:2)", "cell": {"name": "cell 8, site 142", "atoms_with_no_defect": "In12 Ga36 Zn24 O96", "side_Å": 12.84, "film's_density_g/cm³": 5.48}, "charge": "+2", "metals_about_the_vacant_site_in_the_perfect_film": "Ga3", "atoms_within_4_Å_of_the_defect_or_described_below,_by_their_numbers_in_this_cell,_xyz_in_Å": "the vacant site: 0.00 0.00 0.00; O 139: 0.76 -0.16 -1.39; O 96: -1.76 -0.24 -0.02; Ga 16: -0.63 -1.32 -1.15; Ga 41: 2.08 -0.09 -0.06; Ga 42: -1.63 0.89 1.45; O 90: -0.26 0.88 2.71; O 91: -1.30 2.51 0.57; O 76: 2.49 1.01 1.42; O 143: 2.53 -1.73 0.51; O 140: -0.35 -3.04 -0.68; O 119: -1.38 -1.70 2.35; Ga 14: -2.95 0.23 -1.35; Ga 24: -1.24 2.79 -1.25; O 123: -2.04 -1.15 -2.42; O 93: 3.14 1.04 -1.10; Ga 12: -0.19 -0.88 3.43; O 84: 0.33 2.84 -2.10; In 10: 1.87 1.31 -2.74; Zn 58: -0.99 -3.28 1.27; O 103: -2.64 1.86 -2.11; O 74: 1.60 -1.13 3.33", "about_this_form": ["The film doesn't go back once this defect is undone, so its changes include a lasting rearrangement."], "atoms": [{"line": "O 1s of atom 103", "is": "the most changed O within 4 Å", "neighbours_(and_how_many_O_each_metal_has)": "Ga at 1.83 Å (4 O), Ga at 1.89 Å (4 O), Zn at 2.18 Å (5 O), In at 2.50 Å (6 O)", "from_the_defect_Å": 3.86, "in_the_perfect_film": "Ga at 1.84 Å (4 O), Ga at 1.84 Å (4 O), Zn at 1.99 Å (4 O)", "moved_from_there_Å": 0.39, "initial-state_shift_in_r²SCAN_eV": 0.86, "of_which_the_change_from_the_perfect_film_eV": 0.72, "shift_with_the_hole_eV": {"r²SCAN": 0.76, "LAK": 0.8, "HSE06": 0.82}}, {"line": "Ga 2p of atom 14", "is": "the most changed metal within 4 Å", "neighbours": "O at 1.78, 1.83, 1.84 and 1.96 Å; nearest metal Ga at 2.79 Å", "from_the_defect_Å": 3.25, "in_the_perfect_film": "O at 1.78, 1.83, 1.84 and 1.88 Å; nearest metal In at 2.92 Å", "moved_from_there_Å": 0.62, "initial-state_shift_in_r²SCAN_eV": 0.57, "of_which_the_change_from_the_perfect_film_eV": 0.59, "shift_with_the_hole_eV": {"r²SCAN": 0.6, "LAK": 0.59, "HSE06": 0.66}}], "other_atoms_within_4_Å": {"columns": "the atom (and its neighbours), its distance from the defect in Å, its initial-state shift in r²SCAN, and the change in that from the perfect film, in eV", "rows": ["O 139 (InGa2, was InGaZn2) 1.59 0.42 -0.07", "O 96 (Ga3) 1.78 0.78 0.20", "Ga 16 (4 O) 1.86 0.61 0.34", "Ga 41 (4 O) 2.08 -0.11 -0.09", "Ga 42 (4 O) 2.36 0.26 -0.29", "O 90 (Ga3) 2.86 0.53 -0.20", "O 91 (InGa2) 2.88 0.20 -0.26", "O 76 (Ga3) 3.04 0.02 -0.10", "O 143 (GaZn2) 3.11 -0.36 -0.21", "O 140 (Ga2Zn) 3.14 0.37 0.21", "O 119 (GaZn2) 3.21 -0.23 0.03", "Ga 24 (4 O) 3.30 0.40 0.14", "O 123 (InGa2Zn, was InGa2) 3.36 0.92 0.59", "O 93 (InGa2) 3.49 -0.28 -0.33", "Ga 12 (4 O) 3.55 -0.18 -0.23", "O 84 (InGa2) 3.55 0.21 0.18", "In 10 (5 O, was 6 O) 3.57 0.41 -0.06", "Zn 58 (4 O) 3.65 -0.37 0.05", "O 74 (Ga2Zn) 3.87 -0.04 -0.56"]}, "initial-state_shifts_in_r²SCAN_of_the_cell's_95_O": {"mean_change_from_the_perfect_film_of_the_13_within_4_Å_eV": 0.02, "greatest_eV": {"here": 1.04, "at_the_same_sites_in_the_perfect_film": 0.98}, "number_over_+0.8_eV": {"here": 4, "at_the_same_sites_in_the_perfect_film": 1}}, "rough_addition_to_the_shifts_beside_the_defect_if_it_were_alone,_with_no_background_or_free_carriers,_as_a_point_charge_in_the_film's_calculated_static_permittivity_eV": 0.46, "mean_seconds_for_one_hole_on_16_vCPUs,_with_the_last_two_starting_from_r²SCAN's_orbitals": {"the start in PBEsol": 345, "r²SCAN": 500, "LAK": 514, "HSE06": 2944}, "run_times": ["r²SCAN ground state, with core levels and field gradients, in VASP, 2 runs (167 to 168 atoms): 898 to 928 s each on 16 vCPUs (AMD EPYC, Intel Xeon).", "single points with a core hole in r²SCAN, then LAK, then HSE06, in VASP, 2 runs (167 atoms): 4,270 to 4,341 s each on 16 vCPUs (AMD EPYC, Intel Xeon).", "LAK ground state, with core levels and field gradients, in VASP (167 atoms): 925 s on 16 vCPUs (Intel Xeon).", "HSE06 ground state, with core levels and field gradients, in VASP (167 atoms): 3,888 s on 16 vCPUs (Intel Xeon)."]}